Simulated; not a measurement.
{"property": "hyperfine couplings of a paramagnetic defect, as ESR and ENDOR would see them", "host": "β-Ga₂O₃", "formula": "Ga2O3", "defect": "F on a site of O next to a vacancy of Ga", "symbol": "F_O–v_Ga", "charge": 0, "spin_S": "1", "lies_on": "site 1 of Ga's 2 kinds (4 O at a mean 1.84 Å in the crystal) and site 1 of O's 3 kinds (3 Ga at a mean 1.91 Å in the crystal)", "method": "Every coupling is calculated by DFT, and not measured, in the plane-wave PAW program VASP 6.6.1 (a patched build), with the tensors as in Szász, Hornos, Marsman and Gali (Phys. Rev. B 88, 075202). Each is under its method's name: the screened hybrid HSE06; DD-PBE0, an unscreened hybrid with a share of 1/ε∞ = 0.265 of exact exchange (with ε∞ from r²SCAN in our DFT code); the meta-GGA r²SCAN; or the GGA PBEsol. With less exact exchange a trapped carrier tends to spread further. The cell has 170 sites, on r²SCAN's lattice from our DFT code, with the Γ point alone, a cutoff of 405 eV and the PAW files F, Ga_d_GW and O. The starting structure and the spin came from an earlier search over sites, shapes and spins, in r²SCAN and HSE06 in our DFT code. HSE06 relaxed it at that spin, aiming at forces under 0.05 eV/Å. Each method was then made self-consistent at that one structure and spin, from HSE06's orbitals. The contact term includes VASP's perturbative term for the core's polarisation at F and O, which VASP finds with a GGA's potential in every method. It leaves out the frozen core's polarisation at Ga. No zero-field splitting is given, since this method can't give one for spins on heavier atoms or on separate anions. The calculation is scalar-relativistic, with no spin–orbit coupling, and so has no g shift and no orbital term. It has no vibrations either. Nuclear spins, moments and abundances are from EasySpin's table, after Stone (IAEA INDC(NDS)-0658 and 0650).", "lab_check": "For nuclei other than transition-metal guests' own, the method passed its check against 73 measured couplings of 45 centres: HSE06's median error in a coupling's size was 7%, with 65 within 30%. DD-PBE0's was 7%, r²SCAN's 10% and PBEsol's 19%. HSE06's median error in 16 measured quadrupole couplings' sizes was 8%, and 58 of 71 centres had the point group of their source's model. Signs weren't checked, and many of the measured values were read from abstracts or from others' tables. Another 8 measured centres have no finished calculation.", "known_error": "In tests in HSE06 on a few centres, the largest coupling of the atom with the most spin changed by up to 7% in a cell twice as large (5 centres, in SiC, AlN, Si₃N₄ and HfO₂), by up to 3% with a higher cutoff and finer grids (9 centres), and by under 1% when relaxed further (10). In the first two of those tests, weaker couplings changed by up to 11% and 6%. All of those were at the Γ point. For five more centres in smaller cells of InGaZnO₄, In₂O₃ and ZnO, three of them at a mean-value point, the higher cutoff and finer grids changed none by over 4%. In narrower gaps the spin reaches further, and the errors are larger: for Se⁺ in Si, in PBEsol, 512 sites on a mesh changed the nearest Si's coupling by about 20%, and a weaker one by over a factor of two. Each PAW file was tested on a few small radicals or free ions, against all-electron X2C in PySCF in the same functional, with the coupling's operator by our own code. Each isotope below has VASP's error in a for the worst test with s-like spin, and for the worst with pure p or d spin, whose a comes from polarisation alone, where there was such a test. Those errors are percentages of the all-electron HSE06 value, and a positive one lies on the side away from zero. With p or d spin, much of r²SCAN's and PBEsol's difference from HSE06 in a is this error in the core's treatment, so b and the atoms' spins compare the functionals more fairly. The field gradients weren't tested in that way. Quadrupole couplings of B, Zn, Ga, Ge and In may be somewhat off. Searching 61 defects again, with three times the random moves, found a lower state at 7 of their 183 stable charges (4%).", "definitions": "Couplings are for H = S·A·I, with the state's whole spin S, and include the sign of the isotope's magnetic moment. The isotropic part a is the contact term. The axial part b is half of the dipolar principal value of largest size, so an axial tensor has a + 2b along its axis and a − b across it. At g = 2, 28.0 MHz splits a line by 1 mT. Vzz is the electric field gradient's principal value of largest size, and η is |Vxx − Vyy|/|Vzz|. In the methods other than HSE06, b and Vzz are from the principal values whose axes lie nearest to HSE06's. An atom's spin is the net spin, in electrons, of all the space that is nearer to it than to any other atom, so a vacancy's is shared among its neighbours. The parts by angular momentum are those within its PAW sphere, which misses much of a diffuse orbital and can take in some of a neighbour's. Places are in Å from the defect's middle. They and the axes are in the Cartesian frame of the primitive cell below. A small v is a vacancy.", "structure_in_HSE06": {"in_words": "One Ga lies between the sites, with 6 O at 1.89 to 2.03 Å. One F lies on a 3-fold site of O, with 2 Ga at 1.95 to 1.97 Å and 1 O at 2.54 Å. A 4-fold site of Ga is empty, 1.82 Å from the Ga and 1.91 Å from the F. A 4-fold site of Ga is empty, 1.80 Å from the Ga and 5.50 Å from the F. The two empty sites are 3.61 Å apart. Those two atoms are 3.71 Å apart. A host's atom between the sites, with an empty site beside it, has sometimes just swung aside, with its bonds whole.", "atoms_as_element_x_y_z_spin": ["Ga 0.29 0.11 0.88 -0.01", "F -0.86 -0.04 -2.64 0.00", "O -0.07 1.40 2.23 0.01", "O 0.65 1.42 -0.43 0.00", "O 0.00 -1.54 2.00 0.50", "O 0.57 -1.54 -0.22 0.50", "O 1.48 -0.04 4.37 0.94", "Ga -0.51 -1.58 -3.78 0.00", "O 2.30 -0.03 1.09 0.00", "O -1.72 -0.03 0.68 0.00", "Ga -0.51 1.53 -3.78 0.00", "O -0.35 -0.05 -5.13 0.00"]}, "spin_on_all_atoms_by_element": {"HSE06": {"F": 0.0, "Ga": -0.04, "O": 2.04}, "DD-PBE0": {"F": 0.0, "Ga": -0.04, "O": 2.04}, "r²SCAN": {"F": 0.0, "Ga": -0.05, "O": 2.05}, "PBEsol": {"F": 0.0, "Ga": -0.03, "O": 2.03}}, "isotopes": {"⁶⁹Ga": {"I": "3/2", "γ/2π_MHz/T": 10.248, "Q_barn": 0.171, "natural_abundance_percent": 60.108, "tests_on_radicals": {"with s-like spin": {"all_electron_a_in_HSE06_MHz": 1783, "VASP's_error_percent": {"HSE06": -1, "r²SCAN": -3, "PBEsol": 0}}, "with pure p spin": {"all_electron_a_in_HSE06_MHz": -310, "VASP's_error_percent": {"HSE06": 22, "r²SCAN": 31, "PBEsol": 5}}, "VASP's_error_in_b_in_HSE06_percent": -2}}, "¹⁹F": {"I": "1/2", "γ/2π_MHz/T": 40.078, "natural_abundance_percent": 100.0, "tests_on_radicals": {"with s-like spin": {"all_electron_a_in_HSE06_MHz": 999, "VASP's_error_percent": {"HSE06": -1, "r²SCAN": 7, "PBEsol": 0}}, "with pure p spin": {"all_electron_a_in_HSE06_MHz": 153, "VASP's_error_percent": {"HSE06": 32, "r²SCAN": 205, "PBEsol": 59}}, "VASP's_error_in_b_in_HSE06_percent": 1}}, "¹⁷O": {"I": "5/2", "γ/2π_MHz/T": -5.774, "Q_barn": -0.0256, "natural_abundance_percent": 0.038, "tests_on_radicals": {"with s-like spin": {"all_electron_a_in_HSE06_MHz": -275, "VASP's_error_percent": {"HSE06": 3, "r²SCAN": 15, "PBEsol": 6}}, "with pure p spin": {"all_electron_a_in_HSE06_MHz": -58.8, "VASP's_error_percent": {"HSE06": 5, "r²SCAN": 69, "PBEsol": 19}}, "VASP's_error_in_b_in_HSE06_percent": 2}}}, "about_the_shells": "No symmetry was imposed on the runs. The approximate point group has those of the crystal's operations that keep the nearby atoms within 0.07 Å (0.2 Å in a flexible network, if its bonds match), and the main spins and their couplings within 15%, in HSE06 or on a mesh if one was run. Spins and tensors are averaged over it, since the supercell and its k-point often have less symmetry than the defect. Where they split like nuclei by more than that, the group found is too low. A shell is the nuclei of one element that lie about as far from the defect's middle and whose principal values match within about 5% of the largest, by symmetry or by chance. Its values are their mean, and its place, neighbours and axis are those of one of them. Only the defect's own atoms, those with the most spin and the most strongly coupled are given, and none that lies nearly as close to the defect's image in the next cell. The values are for one frozen structure, whose spin can be gathered on fewer atoms than ESR finds. A real centre that hops or tunnels between like distortions shows their average, and one on another of the host's sites may differ.", "approximate_point_group": "C1", "shells": [{"nucleus": "⁶⁹Ga", "count": 1, "role": "the defect's own", "place_Å": "0.29 0.11 0.88", "from_the_nearest_atom_with_the_most_spin_Å": 3.69, "neighbours": "6 O at 1.89 to 2.03 Å", "spin_on_each_atom": {"HSE06": -0.011, "DD-PBE0": -0.011, "r²SCAN": -0.009, "PBEsol": -0.007}, "spin_in_its_sphere_in_HSE06": {"s": -0.005, "p": -0.008}, "isotropic_a_MHz": {"HSE06": -44.4, "DD-PBE0": -45.4, "r²SCAN": -38.7, "PBEsol": -34.7}, "axial_b_MHz": {"HSE06": -1.18, "DD-PBE0": -1.24, "r²SCAN": -0.86, "PBEsol": -0.34}, "principal_values_in_HSE06_MHz": [-46.8, -43.7, -42.8], "axis_of_b_in_HSE06": "0.01 1.00 0.00", "quadrupole_coupling_eQVzz/h_MHz": {"HSE06": 17.5, "DD-PBE0": 17.5, "r²SCAN": 17.0, "PBEsol": 17.2}, "η_in_HSE06": 0.49}, {"nucleus": "¹⁹F", "count": 1, "role": "the defect's own", "place_Å": "-0.86 -0.04 -2.64", "from_the_nearest_atom_with_the_most_spin_Å": 7.39, "neighbours": "2 Ga at 1.95 to 1.97 Å", "spin_on_each_atom": {"HSE06": 0.001, "DD-PBE0": 0.001, "r²SCAN": 0.001, "PBEsol": 0.001}, "spin_in_its_sphere_in_HSE06": {"p": 0.001}, "isotropic_a_MHz": {"HSE06": -0.09, "DD-PBE0": -0.08, "r²SCAN": -0.04, "PBEsol": -0.11}, "core's_part_of_a_in_HSE06_MHz": -0.39, "axial_b_MHz": {"HSE06": 1.22, "DD-PBE0": 1.21, "r²SCAN": 1.26, "PBEsol": 1.1}, "principal_values_in_HSE06_MHz": [2.36, -1.56, -1.06], "axis_of_b_in_HSE06": "0.44 -0.37 0.82"}, {"nucleus": "¹⁷O", "count": 1, "role": "the one with the most spin in HSE06", "place_Å": "1.48 -0.04 4.37", "neighbours": "2 Ga at 1.98 Å", "spin_on_each_atom": {"HSE06": 0.94, "DD-PBE0": 0.944, "r²SCAN": 0.903, "PBEsol": 0.787}, "spin_in_its_sphere_in_HSE06": {"s": 0.013, "p": 0.737}, "isotropic_a_MHz": {"HSE06": -22.7, "DD-PBE0": -23.4, "r²SCAN": -50.8, "PBEsol": -12.9}, "core's_part_of_a_in_HSE06_MHz": 58.2, "axial_b_MHz": {"HSE06": -67.9, "DD-PBE0": -68.1, "r²SCAN": -65.9, "PBEsol": -56.1}, "principal_values_in_HSE06_MHz": [-158, 45.8, 44.6], "axis_of_b_in_HSE06": "0.87 -0.01 0.49", "quadrupole_coupling_eQVzz/h_MHz": {"HSE06": -14.8, "DD-PBE0": -14.9, "r²SCAN": -14.1, "PBEsol": -11.2}, "η_in_HSE06": 0.3}, {"nucleus": "¹⁷O", "count": 1, "place_Å": "0.00 -1.54 2.00", "from_the_nearest_atom_with_the_most_spin_Å": 3.18, "neighbours": "3 Ga at 1.87 to 2.01 Å", "spin_on_each_atom": {"HSE06": 0.5, "DD-PBE0": 0.502, "r²SCAN": 0.481, "PBEsol": 0.452}, "spin_in_its_sphere_in_HSE06": {"s": 0.01, "p": 0.427}, "isotropic_a_MHz": {"HSE06": -27.8, "DD-PBE0": -28.2, "r²SCAN": -38.4, "PBEsol": -16.3}, "core's_part_of_a_in_HSE06_MHz": 35.0, "axial_b_MHz": {"HSE06": -40.5, "DD-PBE0": -40.7, "r²SCAN": -38.6, "PBEsol": -35.2}, "principal_values_in_HSE06_MHz": [-109, 12.8, 12.5], "axis_of_b_in_HSE06": "-0.18 0.19 0.97", "quadrupole_coupling_eQVzz/h_MHz": {"HSE06": -5.7, "DD-PBE0": -5.77, "r²SCAN": -5.05, "PBEsol": -4.07}, "η_in_HSE06": 0.92}, {"nucleus": "¹⁷O", "count": 1, "place_Å": "0.57 -1.54 -0.22", "from_the_nearest_atom_with_the_most_spin_Å": 4.91, "neighbours": "3 Ga at 1.86 to 2.01 Å", "spin_on_each_atom": {"HSE06": 0.496, "DD-PBE0": 0.498, "r²SCAN": 0.473, "PBEsol": 0.437}, "spin_in_its_sphere_in_HSE06": {"s": 0.01, "p": 0.423}, "isotropic_a_MHz": {"HSE06": -27.9, "DD-PBE0": -28.2, "r²SCAN": -38.2, "PBEsol": -16.4}, "core's_part_of_a_in_HSE06_MHz": 34.7, "axial_b_MHz": {"HSE06": -40.3, "DD-PBE0": -40.5, "r²SCAN": -38.2, "PBEsol": -34.2}, "principal_values_in_HSE06_MHz": [-108, 12.6, 12.2], "axis_of_b_in_HSE06": "-0.18 -0.19 0.96", "quadrupole_coupling_eQVzz/h_MHz": {"HSE06": -5.67, "DD-PBE0": -5.75, "r²SCAN": -4.99, "PBEsol": -3.94}, "η_in_HSE06": 0.93}, {"nucleus": "⁶⁹Ga", "count": 2, "place_Å": "1.08 -1.60 5.53", "from_the_nearest_atom_with_the_most_spin_Å": 1.98, "neighbours": "6 O at 1.92 to 2.10 Å", "spin_on_each_atom": {"HSE06": -0.007, "DD-PBE0": -0.007, "r²SCAN": -0.008, "PBEsol": -0.006}, "spin_in_its_sphere_in_HSE06": {"s": -0.005, "p": -0.008, "d": 0.001}, "isotropic_a_MHz": {"HSE06": -41.8, "DD-PBE0": -41.5, "r²SCAN": -44.3, "PBEsol": -46.2}, "axial_b_MHz": {"HSE06": -0.38, "DD-PBE0": -0.39, "r²SCAN": -0.47, "PBEsol": -0.28}, "principal_values_in_HSE06_MHz": [-42.6, -41.6, -41.2], "axis_of_b_in_HSE06": "0.06 0.85 -0.53", "quadrupole_coupling_eQVzz/h_MHz": {"HSE06": 11.8, "DD-PBE0": 11.9, "r²SCAN": 11.2, "PBEsol": 11.0}, "η_in_HSE06": 0.27}, {"nucleus": "⁶⁹Ga", "count": 1, "place_Å": "-0.46 -2.99 -0.76", "from_the_nearest_atom_with_the_most_spin_Å": 6.23, "neighbours": "4 O at 1.83 to 1.86 Å", "spin_on_each_atom": {"HSE06": -0.005, "DD-PBE0": -0.005, "r²SCAN": -0.004, "PBEsol": -0.002}, "spin_in_its_sphere_in_HSE06": {"s": -0.003, "p": -0.006, "d": 0.003}, "isotropic_a_MHz": {"HSE06": -26.5, "DD-PBE0": -26.5, "r²SCAN": -28.3, "PBEsol": -23.9}, "axial_b_MHz": {"HSE06": 0.59, "DD-PBE0": 0.59, "r²SCAN": 0.71, "PBEsol": 0.73}, "principal_values_in_HSE06_MHz": [-27.3, -26.9, -25.3], "axis_of_b_in_HSE06": "-0.21 0.01 0.98", "quadrupole_coupling_eQVzz/h_MHz": {"HSE06": -21.4, "DD-PBE0": -21.5, "r²SCAN": -20.4, "PBEsol": -20.0}, "η_in_HSE06": 0.14}, {"nucleus": "⁶⁹Ga", "count": 1, "place_Å": "1.03 -3.01 2.52", "from_the_nearest_atom_with_the_most_spin_Å": 3.53, "neighbours": "4 O at 1.83 to 1.87 Å", "spin_on_each_atom": {"HSE06": -0.005, "DD-PBE0": -0.005, "r²SCAN": -0.005, "PBEsol": -0.003}, "spin_in_its_sphere_in_HSE06": {"s": -0.003, "p": -0.006, "d": 0.003}, "isotropic_a_MHz": {"HSE06": -26.2, "DD-PBE0": -26.1, "r²SCAN": -27.9, "PBEsol": -23.9}, "axial_b_MHz": {"HSE06": 0.56, "DD-PBE0": 0.56, "r²SCAN": 0.67, "PBEsol": 0.68}, "principal_values_in_HSE06_MHz": [-26.9, -26.6, -25.1], "axis_of_b_in_HSE06": "-0.19 0.16 0.97", "quadrupole_coupling_eQVzz/h_MHz": {"HSE06": -22.0, "DD-PBE0": -22.1, "r²SCAN": -21.1, "PBEsol": -20.8}, "η_in_HSE06": 0.15}], "agreement_between_methods": {"about": "Each is against HSE06. The overlap is 1 − Σ|s − s′|/Σ(|s| + |s′|) over all atoms, and is 1 where their spins are the same. The counts and the mean are over the shells above that have a principal value of 5 MHz or more in HSE06, and the mean is of the changes' sizes, in the principal value whose axis lies nearest to that of HSE06's largest. DD-PBE0 has nearly HSE06's share of exact exchange in this host, so their agreement is little test.", "DD-PBE0": {"overlap_of_the_atoms'_spins": 1.0, "shells_with_the_same_sign_of_a": "7 of 7", "same_strongest_shell": true, "mean_change_in_the_largest_principal_value_percent": 1}, "r²SCAN": {"overlap_of_the_atoms'_spins": 0.96, "shells_with_the_same_sign_of_a": "7 of 7", "same_strongest_shell": true, "mean_change_in_the_largest_principal_value_percent": 9}, "PBEsol": {"overlap_of_the_atoms'_spins": 0.88, "shells_with_the_same_sign_of_a": "7 of 7", "same_strongest_shell": true, "mean_change_in_the_largest_principal_value_percent": 16}}, "host_crystal": {"space_group": "C2/m", "primitive_cell_Å": ["0.0000 3.0398 0.0000", "-1.3888 0.0000 5.6410", "6.1283 -1.5199 0.0022"], "supercell_matrix": [[-2, -2, -1], [-4, 1, 0], [1, -1, -2]], "nearest_image_Å": 12.6}, "run_times": ["a rough start in PBEsol or PBEsol+U, an HSE06 relaxation, and the couplings in HSE06 and then in the three other methods, in VASP (169 atoms): 9,284 s on 32 vCPUs (AMD EPYC)."]}